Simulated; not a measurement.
{"series": "Capture at the levels of Cr_Ge in rutile GeO₂", "what_changes": "the charge", "about": "These values are gathered from the members' own records, and the series may have further members that aren't given here. A pair of members is compared in the methods that have both. The methods disagree on it if two put it in opposite orders, each by more than any stated margin, and it's otherwise too close to tell if one is within that margin. Signs are counted likewise. A percentage is null where the mean size is within the margin. Agreement between methods doesn't show that they're right.", "quantities": [{"quantity": "the level above the valence band, in eV", "methods_and_checks": ["DFT, in supercells of 120 to 224 sites, with the screened hybrid HSE06, r²SCAN with 1/ε∞ of exact exchange (DD-r²SCAN), the middle-range hybrid HISS and plain r²SCAN. Each has its own band edges and its own curves, along the line between the two charges' minima. A small v is a vacancy. HSE06's levels passed their lab check, missing 55 measured ones, mostly in Si, Ge and GaN, by 0.13 eV on average (10% of the gap), while HISS's and r²SCAN's failed it. HSE06's differences within a host missed by 0.14 eV, nearly their own mean size, its only three in oxides were about 0.4 eV too shallow, and no gate oxide or silicon nitride was checked."], "members": [{"member": "(+1/0)", "note": "Its own record has further notes. It's outside the gap in r²SCAN.", "HSE06": 0.21, "DD-r²SCAN": 0.39, "r²SCAN": -0.01}, {"member": "(0/-1)", "HSE06": 1.54, "DD-r²SCAN": 1.74, "HISS": 1.68, "r²SCAN": 1.12}]}, {"quantity": "the mean of the two charges' relaxation energies, in eV", "methods_and_checks": ["DFT, in supercells of 120 to 224 sites, with the screened hybrid HSE06, r²SCAN with 1/ε∞ of exact exchange (DD-r²SCAN), the middle-range hybrid HISS and plain r²SCAN. Each has its own band edges and its own curves, along the line between the two charges' minima. A small v is a vacancy. These missed their lab check: 20 in HSE06, mostly in GaN, were too large by 0.17 eV on average (53% of their mean), as an offset and not a factor, though changes within a host were good to 28%."], "members": [{"member": "(+1/0)", "note": "Its own record has further notes. r²SCAN's rests on an extended curve.", "HSE06": 0.77, "DD-r²SCAN": 0.79, "HISS": 0.85, "r²SCAN": 0.67}, {"member": "(0/-1)", "HSE06": 0.87, "DD-r²SCAN": 0.91, "HISS": 0.96, "r²SCAN": 0.77}], "agreement": {"margin": 0.03, "all methods": {"on_each_member's_sign": {"agree": 2, "disagree": 0}, "on_each_pair's_order": {"disagree": 0}}, "DD-r²SCAN against HSE06": {"on_each_member's_sign": {"agree": 2, "disagree": 0}, "on_each_pair's_order": {"disagree": 0}, "mean_difference": 0.03, "mean_absolute_difference_as_percent_of_the_mean_size": 3.7, "mean_absolute_difference_in_changes_between_members_as_percent_of_their_mean_size": 20.0}, "HISS against HSE06": {"on_each_member's_sign": {"agree": 2, "disagree": 0}, "on_each_pair's_order": {"disagree": 0}, "mean_difference": 0.085, "mean_absolute_difference_as_percent_of_the_mean_size": 10.4, "mean_absolute_difference_in_changes_between_members_as_percent_of_their_mean_size": 10.0}, "r²SCAN against HSE06": {"on_each_member's_sign": {"agree": 2, "disagree": 0}, "on_each_pair's_order": {"disagree": 0}, "mean_absolute_difference_as_percent_of_the_mean_size": 12.2, "mean_absolute_difference_in_changes_between_members_as_percent_of_their_mean_size": 0.0}}}, {"quantity": "the classical barrier to capturing an electron, in eV, where the level is in the gap and the curves give one under 2.5", "methods_and_checks": ["DFT, in supercells of 120 to 224 sites, with the screened hybrid HSE06, r²SCAN with 1/ε∞ of exact exchange (DD-r²SCAN), the middle-range hybrid HISS and plain r²SCAN. Each has its own band edges and its own curves, along the line between the two charges' minima. A small v is a vacancy. These missed their lab check: half of 16 in HSE06 were 0.12 to 2.3 eV where the measured activation energy is under 0.09, so a high one doesn't show that the real capture is slow."], "members": [{"member": "(+1/0)", "note": "Its own record has further notes."}, {"member": "(0/-1)"}]}, {"quantity": "the classical barrier to capturing a hole, in eV, where the level is in the gap and the curves give one under 2.5", "methods_and_checks": ["DFT, in supercells of 120 to 224 sites, with the screened hybrid HSE06, r²SCAN with 1/ε∞ of exact exchange (DD-r²SCAN), the middle-range hybrid HISS and plain r²SCAN. Each has its own band edges and its own curves, along the line between the two charges' minima. A small v is a vacancy. These missed their lab check: half of 16 in HSE06 were 0.12 to 2.3 eV where the measured activation energy is under 0.09, so a high one doesn't show that the real capture is slow."], "members": [{"member": "(+1/0)", "note": "Its own record has further notes.", "DD-r²SCAN": 0.05}, {"member": "(0/-1)", "note": "r²SCAN's rests on an extended curve.", "r²SCAN": 0.05}]}]}